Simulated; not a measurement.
{"formula": "BaRh2Ge4S6", "space_group": "Pbca", "property": "point defect", "of": {"defect": "Br on S's site", "site": ["S", "8c", 0.0041, 0.5516, 0.0044]}, "method": {"name": "r²SCAN supercell at one k-point, searched from several starting structures in PBEsol, corrected for its size, and set against HSE06's band edges", "program": "VASP 6.6.1, with our DFT code for the band edges and the permittivity, and pydefect 0.10.1 for the correction"}, "notes": ["Charges from +1 to −1 were calculated, in a supercell of 104 atoms whose images lie 8.4 Å apart. There, at one mean-value k-point, away from Γ, VASP relaxed twelve defect structures with PBEsol, and then, with r²SCAN, the best at each charge that the defect held. A relaxation stops, often at its first step in the second functional, once it is predicted to gain under 4 meV more in the first or 8 meV in the second, and that gain is counted. One that runs out of steps may have up to 50 meV left. The size correction (after Kumagai and Oba) uses a static permittivity of 16.2 to 18.6 by axis. Of three sites it is on the one that is lowest at a charge of +1, by 0.61 and 1.14 eV in PBEsol. Its other charges were started only there, and on another site its levels may differ.", "Only the nearest neighbours are listed, so longer bonds may be left out.", "The remaining notes are on the crystal's structure and ground state.", "The gap in r²SCAN is typically 20 to 30% too narrow, by our tests."], "caution": "Some of these results are doubtful; see the notes after them.", "values": {"host_band_gap_eV": 2.06, "stable_charges": null, "transition_levels": [{"charges": "+1/0", "above_valence_band_eV": null, "below_conduction_band_eV": null}], "formation_energy_with_fermi_level_at_valence_band_top_eV": {"+1": -0.14, "0": null}, "formation_energy_with_fermi_level_in_mid_gap_eV": 0.89, "growth_for_these_energies": {"favours_the_defect": "most", "chemical_potentials_from_elements_at_0_K_eV": {"Br": -1.44, "S": -0.64}, "in_equilibrium_with": ["the phases into which the crystal would decompose, in its place", "elemental Ge", "solid BaGeS₃ from the Materials Project", "solid BaBr₂ from the Materials Project", "solid BaGe₂S₅ from the Materials Project"]}}, "structure": {"cell": {"a": 5.93, "b": 29.333, "c": 5.989}, "sites": [["Ba", "4a", 0, 0, 0], ["Rh", "8c", 0.0126, 0.2005, 0.4953], ["Ge", "8c", 0.0815, 0.6234, 0.9187], ["Ge", "8c", 0.1101, 0.6841, 0.3799], ["S", "8c", 0.0041, 0.5516, 0.0044], ["S", "8c", 0.0119, 0.1135, 0.9625], ["S", "8c", 0.1258, 0.2233, 0.8813]], "relaxed_in": "r²SCAN", "starting_structure": "a measured one from the Crystallography Open Database"}, "ground_state": {"method": "r²SCAN", "program": "our DFT code", "energy_above_hull_meV_per_atom": 13, "magnetic_order": "none"}, "notes_on_the_results": {"notes": ["Aligned by the mean electrostatic potential, HSE06's valence-band top lies 0.27 eV below r²SCAN's, and its conduction-band bottom 0.20 eV above r²SCAN's, whose gap is 1.59 eV with the supercell's settings. Unless it is said below, a deep level stays put while those edges move, so its depth changes by that edge's shift.", "The level (+1/0) isn't settled: at a charge of 0, the search for a trapped electron found only one that has at most a quarter of its orbital on any one atom, and whose depth this method can't give. Such a carrier can still be a small polaron that one atom shares with its neighbours. By r²SCAN or r²SCAN+rVV10, with the self-interaction taken out, most that we examined had over two thirds of their orbital on seven atoms. Whatever that state's energy, the charges +1 and −1 cross 1.64 eV above the valence-band top and 0.42 eV below the conduction-band bottom, so the donor level is at least that deep.", "At a charge of +1, it has 1 Ge at 2.47 Å, where S had 1 Ge at 2.22 Å. At a charge of −1, it has 1 Ge at 2.70 Å and 1 S at 3.13 Å, where S had 1 Ge at 2.22 Å and 1 S at 3.03 Å, and one Ge atom has moved 0.7 Å away from the defect's site.", "These energies put the crystal 13 meV per atom above its competing phases of other formulas, which is within the functional's error, so it is taken as level with them, which narrows the chemical potentials' range or fixes them.", "These further numbers aren't settled. A state at a charge of 0 isn't counted, since a carrier might trap itself more deeply. If it is counted, then by r²SCAN's own states, at +1, 0 and −1, the metastable (+1/0) lies 0.33 eV below the conduction-band bottom. At a charge of 0 the search for a trapped electron found one that is bound by 0.38 eV, but only 22% of it lies on its leading atom. The distortion that traps the electron costs 0.44 eV, so that its light would peak at 1.24 eV.", "Whether a charge more negative than 0 is stable isn't known, since that turns on an energy that this method can't give.", "These numbers aren't settled, and are only for information. The charges that came out stable are +1 and −1. With the Fermi level at the valence-band top, the formation energy came out at 1.90 eV or less at a charge of 0 and 3.15 eV at −1. A bound isn't a run's energy, but that of the next charge with a weakly bound carrier added. Counted from the valence-band top, the runs put the level (+1/−1) at 1.64 eV.", "Br₂ is taken as no richer than at 1000 K and 1 bar, and all else is at 0 K. With the Fermi level less than 0.14 eV above the valence-band top its energy is below zero, so it would form until it had pushed the Fermi level back."], "on_the_method": {"known_error": "Twenty donors' levels were 0.15 eV from measured ones on average, but the seven deeper than 0.1 eV were 0.4 off and the worst 1.4; formation energies were 0.5 eV off for Schottky and Frenkel pairs, nearly all in halides, and a like calculation of neutral oxygen vacancies was 0.8 eV off."}}, "run_times": {"this_property": ["Our DFT code, r²SCAN single point (52 atoms, 18 k-points): 15 s on 16 vCPUs (AMD EPYC).", "Our DFT code, HSE06 single point with band energies (52 atoms, 9 k-points, bands at 2 k-points): 5.7 min on 32 vCPUs (AMD EPYC).", "Our DFT code, r²SCAN single point with band energies (52 atoms, 25 k-points, bands at 4 k-points): 20 s on 16 vCPUs (AMD EPYC).", "Our DFT code, r²SCAN DFPT Γ-point phonons, permittivity and Born charges with their ground state (52 atoms, 25 k-points, further k-points of its own for the field's response): 12 min on 16 vCPUs (AMD EPYC).", "pydefect, finite-size charge corrections, 32 runs: 2 to 9 s each on 4 vCPUs, summing to 2.3 min.", "Its runs, timed or not, include those on the perfect crystal, and any on an element, but not those behind its hull of competing phases."]}}